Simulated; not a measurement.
{"formula": "SiO2", "space_group": "P4_2/mnm", "property": "elastic stiffness", "method": {"name": "r²SCAN, from the stresses under strains of about 1% with the atoms relaxed, at 0 K", "program": "dft", "known_error": "In our tests of r²SCAN on semiconductors and insulators without moments, the bulk modulus was typically 6% from the measured one (167 crystals), and the shear modulus 4%, mostly too high (57)."}, "notes": ["The constants are the independent ones, in Voigt's notation, with x along a and y in the plane of a and b.", "The first three moduli are a polycrystal's, as Hill's means of Reuss's and Voigt's bounds, and they give the sound speeds and the Debye temperature. The hydrostatic bulk modulus is a single crystal's, in the limit of zero pressure. The minimum conductivity is Cahill's estimate of what vibrations alone would carry in the same solid fully disordered, at high temperature, and isn't the crystal's.", "An elastically stable crystal can still have unstable vibrations.", "The remaining notes are on the crystal's structure and ground state.", "The measured crystal that matches it was made under high pressure, and may be only metastable at normal pressure.", "A real form can lie above another if it is made at high pressure or temperature. DFT can also misrank two forms, as r²SCAN puts rutile above anatase, and hcp Co above bcc.", "The gap in r²SCAN is typically 20 to 30% too narrow, by our tests."], "caution": "The crystal's structure or ground state is in some doubt; see the notes after the results.", "structure": {"cell": {"a": 4.185, "c": 2.669}, "sites": [["Si", "2a", 0, 0, 0], ["O", "4f", 0.3061, 0.3061, 0]], "relaxed_in": "r²SCAN", "starting_structure": "a measured one from the Crystallography Open Database"}, "values": {"bulk_modulus_GPa": 310, "shear_modulus_GPa": 226, "young_modulus_GPa": 546, "poisson_ratio": 0.21, "elastically_stable": true, "elastic_constants_GPa": {"C11": 452, "C12": 203, "C13": 196, "C33": 767, "C44": 257, "C66": 322}, "density_g_per_cm3": 4.27, "hydrostatic_bulk_modulus_GPa": 303, "bulk_modulus_bounds_GPa": [303, 318], "shear_modulus_bounds_GPa": [214, 239], "universal_anisotropy_index": 0.64, "bulk_over_shear_modulus": 1.37, "young_moduli_along_x_y_z_GPa": [344, 344, 650], "linear_compressibilities_along_x_y_z_per_TPa": [1.34, 1.34, 0.62], "longitudinal_sound_speed_km_per_s": 12.0, "transverse_sound_speed_km_per_s": 7.28, "mean_sound_speed_km_per_s": 8.04, "debye_temperature_K": 1208, "minimum_lattice_thermal_conductivity_W_per_m_K": 3.8}, "measured": ["The measured bulk modulus is 308 GPa, at room temperature, by Brillouin light scattering (quoted by Zhang et al., Physical Review Letters, 2021).", "The measured isotropic shear modulus is 220 GPa, at room temperature, from ultrasonic speeds of sound, on a sintered polycrystal (Nishiyama et al., 2011).", "The measured isotropic Young's modulus is 531 GPa, at room temperature, from ultrasonic speeds of sound, on a sintered polycrystal (Nishiyama et al., 2011).", "The measured isotropic Poisson's ratio is 0.204, at room temperature, from ultrasonic speeds of sound, on a sintered polycrystal (Nishiyama et al., 2011).", "The measured hardness is 33 GPa, a Vickers hardness (quoted by Chen et al., arXiv:1102.4063, 2011).", "The measured longitudinal speed of sound is 11.78 km/s, at room temperature, by ultrasonic measurement, on a sintered polycrystal (Nishiyama et al., 2011).", "The measured transverse speed of sound is 7.17 km/s, at room temperature, by ultrasonic measurement, on a sintered polycrystal (Nishiyama et al., 2011).", "The measured Debye temperature is 1183 K, from the elastic constants, on a single crystal (assessed by Robie, USGS Open-File Report 88-663, 1988).", "Crystals usually soften as they warm, so a modulus that is measured at room temperature tends to lie below the true one at 0 K.", "A hardness depends on the load, and on the sample's defects and grain size.", "Measured: C11 453 GPa (stishovite (rutile structure), 298 K).", "Measured: C12 211 GPa (stishovite (rutile structure), 298 K).", "Measured: C13 203 GPa (stishovite (rutile structure), 298 K).", "Measured: C13 192 GPa (single crystal, Brillouin scattering).", "Measured: C13 204 GPa (stishovite, Brillouin scattering).", "Measured: C33 776 GPa (stishovite (rutile structure), 298 K).", "Measured: C44 252 GPa (stishovite (rutile structure), 298 K).", "Measured: C66 302 GPa (stishovite (rutile structure), 298 K).", "Measured: Debye temperature 1152 K (stishovite, 298 K).", "Measured: Debye temperature 1217 K (stishovite, from elastic constants, from room-temperature mean sound velocity).", "Measured: Poisson's ratio 0.217 (stishovite, 298 K, isotropic aggregate average from single-crystal elastic constants).", "Measured: Young's modulus 536.16 GPa (stishovite, 298 K, isotropic aggregate average from single-crystal elastic constants).", "Measured: bulk modulus 298 GPa (stishovite, isothermal, Birch-Murnaghan fit with K' = 0.7, static compression X-ray diffraction).", "Measured: bulk modulus 306 GPa (stishovite, adiabatic).", "Measured: bulk modulus 306 GPa (rutile type, single crystal, Brillouin scattering).", "Measured: density 4.29 g/cm³ (stishovite (rutile structure), 298 K).", "Measured: density 4.28 g/cm³ (stishovite, ambient conditions).", "Measured: density 4.29 g/cm³ (stishovite, from X-ray cell).", "Measured: longitudinal speed of sound 11.7 km/s (stishovite, 298 K, isotropic average from elastic moduli).", "Measured: longitudinal speed of sound 11.78 km/s (stishovite, polycrystal, 298 K, ultrasonic interferometry).", "Measured: longitudinal speed of sound 11.92 km/s (stishovite, 300 K).", "Measured: mean speed of sound 7.864 km/s (measured elastic constants).", "Measured: shear modulus 220 GPa (stishovite).", "Measured: shear modulus 220 GPa (stishovite, 298 K, Voigt-Reuss-Hill average).", "Measured: shear modulus 220.3 GPa (single crystal, Hill average of measured single-crystal constants).", "Measured: transverse speed of sound 7.16 km/s (stishovite, 300 K).", "Measured: transverse speed of sound 7.36 km/s (stishovite, 298 K, isotropic average from elastic moduli)."], "ground_state": {"method": "r²SCAN", "program": "dft", "energy_above_hull_meV_per_atom": 143, "magnetic_order": "none"}, "notes_on_the_results": {"notes": ["The remaining notes are on the crystal's structure and ground state.", "The crystal lies 143 meV per atom above another structure of this formula, a measured one (COD 9005017) in space group P3_221."]}, "run_times": {"this_property": ["r²SCAN relaxation in a fixed cell for the elastic constants, 4 runs (6 atoms, 350 k-points): from 4 s to 14 s (both of those: 4 steps) on 4 vCPUs, summing to 30 s."]}}